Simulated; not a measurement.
{"formula": "Ag2MnAsS4", "space_group": "I-4", "property": "phonon spectrum", "method": {"name": "harmonic phonons by finite displacements in r²SCAN", "program": "Our DFT code for the forces and phonopy 4.13 for the interpolation, with our own scripts for the force constants and sums", "known_error": "In our tests of r²SCAN, 11 of 136 crystals with a measured structure had an imaginary mode, and in 7 crystals whose lowest mode was at 20i to 73i cm⁻¹, VASP's lay within 9 cm⁻¹ of it."}, "notes": ["The force constants are from frozen waves at 4 distinct wavevectors, on a superlattice that is at least 11 Å across. The softest waves were calculated again with more k-points.", "The electrons are smeared by 0.15 eV, which weakens any anomaly that comes from the Fermi surface.", "The zone's boundary is listed only where a wave doubles the cell.", "The k-points can move a metal's low modes far: in our tests a denser mesh raised one by half in one metal, and made a large imaginary one real in another.", "The dispersion's lines are in the reciprocal axes of the conventional cell, and run from Γ up to the wave that doubles the primitive cell. A point with * is interpolated, which is least sure for the lowest branches, and can make a real mode imaginary.", "A negative frequency is an imaginary one.", "Wavevectors q are in the reciprocal axes of the conventional cell.", "The remaining notes are on the crystal's structure and ground state.", "r²SCAN can give a metal moments that are too large, or that the real one lacks, and can choose the wrong order."], "caution": "Some of these results are doubtful; see the notes after them.", "values": {"has_imaginary_modes": true, "most_imaginary_frequency_cm-1": -28, "most_imaginary_at": "q = (0, 0, 1)", "highest_frequency_cm-1": 306, "optical_frequencies_at_gamma_cm-1": [20, 20, 53, 57, 70, 70, 137, 137, 160, 190, 190, 190, 225, 232, 232, 243, 245, 276, 276, 278, 297], "frequencies_at_zone_boundary_cm-1": {"q = (0, 0, 1)": [-28, -28, 32, 32, 43, 45, 61, 61, 113, 123, 132, 132, 168, 195, 195, 212, 234, 234, 254, 261, 284, 286, 286, 306], "q = (1/2, 0, 1/2)": [12, 25, 33, 40, 49, 58, 65, 75, 96, 124, 131, 148, 178, 188, 199, 214, 228, 235, 249, 254, 269, 289, 296, 304], "q = (1/2, 1/2, 0)": [28, 31, 35, 39, 39, 41, 46, 76, 96, 116, 140, 141, 190, 192, 201, 205, 216, 245, 251, 265, 275, 282, 291, 301]}, "dispersion_cm-1": {"(ζ, 0, 0)": {"ζ = 0": [0, 0, 0, 20, 20, 53, 57, 70, 70, 137, 137, 160, 190, 191, 191, 225, 232, 232, 243, 245, 276, 276, 278, 297], "ζ = 1/4*": [10, 23, 25, 29, 49, 55, 60, 68, 74, 132, 136, 153, 179, 190, 204, 223, 232, 238, 239, 246, 268, 283, 290, 297], "ζ = 1/2*": [12, 32, 32, 36, 49, 58, 62, 75, 97, 124, 132, 147, 177, 190, 193, 216, 225, 241, 250, 256, 264, 291, 295, 302], "ζ = 3/4*": [-12, 19, 33, 37, 44, 49, 60, 67, 109, 122, 130, 139, 172, 191, 195, 210, 228, 238, 255, 260, 273, 289, 297, 303], "ζ = 1": [-28, -28, 32, 32, 43, 45, 61, 61, 113, 123, 132, 132, 168, 195, 195, 212, 234, 234, 254, 261, 284, 286, 286, 306]}, "(ζ, ζ, 0)": {"ζ = 0": [0, 0, 0, 20, 20, 53, 57, 70, 70, 137, 137, 160, 190, 191, 191, 225, 232, 232, 243, 245, 276, 276, 278, 297], "ζ = 1/24*": [-2, 7, 13, 21, 21, 53, 57, 70, 70, 137, 137, 160, 186, 191, 194, 225, 232, 232, 243, 245, 274, 276, 280, 297], "ζ = 1/8*": [9, 18, 23, 24, 39, 53, 58, 69, 72, 134, 137, 156, 181, 192, 201, 224, 231, 235, 241, 246, 269, 281, 286, 297], "ζ = 1/4*": [18, 26, 29, 31, 53, 55, 63, 71, 77, 125, 135, 150, 178, 194, 202, 218, 227, 239, 247, 249, 266, 288, 292, 295], "ζ = 3/8*": [23, 30, 32, 36, 46, 49, 54, 74, 93, 117, 136, 146, 181, 197, 200, 210, 221, 242, 251, 260, 270, 288, 291, 299], "ζ = 1/2": [28, 31, 35, 39, 39, 41, 46, 76, 96, 116, 140, 141, 190, 192, 201, 205, 216, 245, 251, 265, 275, 282, 291, 301]}, "(0, 0, ζ)": {"ζ = 0": [0, 0, 0, 20, 20, 53, 57, 70, 70, 137, 137, 160, 190, 191, 191, 225, 232, 232, 243, 245, 276, 276, 278, 297], "ζ = 1/4*": [7, 7, 20, 20, 29, 52, 59, 68, 68, 136, 136, 156, 187, 191, 191, 221, 232, 232, 246, 247, 277, 277, 278, 299], "ζ = 1/2*": [-9, -9, 23, 23, 42, 50, 65, 65, 74, 134, 134, 147, 180, 193, 193, 216, 233, 233, 250, 255, 279, 281, 281, 303], "ζ = 3/4*": [-23, -23, 29, 29, 43, 47, 62, 62, 97, 132, 132, 135, 171, 195, 195, 213, 234, 234, 253, 260, 282, 285, 285, 305], "ζ = 1": [-28, -28, 32, 32, 43, 45, 61, 61, 113, 123, 132, 132, 168, 195, 195, 212, 234, 234, 254, 261, 284, 286, 286, 306]}}, "density_of_states": {"bin_width_cm-1": 20, "percent_of_modes": [3, 13, 10, 7, 3, 2, 8, 4, 3, 9, 5, 7, 8, 6, 9, 3], "percent_imaginary": 0.8}, "mean_frequency_cm-1": null, "zero_point_energy_meV_per_atom": null, "vibrational_entropy_J_per_K_mol_atoms": null, "isochoric_heat_capacity_J_per_K_mol_atoms": null}, "structure": {"cell": {"a": 5.769, "c": 10.862}, "sites": [["Ag", "2a", 0, 0, 0], ["Ag", "2c", 0, 0.5, 0.25], ["Mn", "2b", 0, 0, 0.5], ["As", "2d", 0, 0.5, 0.75], ["S", "8g", 0.2209, 0.2527, 0.625]], "relaxed_in": "r²SCAN", "starting_structure": "a calculated one from the Alexandria database"}, "ground_state": {"method": "r²SCAN", "program": "our DFT code", "energy_above_hull_meV_per_atom": 89, "magnetic_order": "ferromagnetic"}, "notes_on_the_results": {"notes": ["There are imaginary modes at 1 of the 4 wavevectors that were calculated. The lowest calculated mode is 28i cm⁻¹ at the zone-boundary point q = (0, 0, 1). It has 44% of its kinetic energy on Ag, 36% on S and 19% on Mn, and moves the atoms mostly perpendicular to c. So in r²SCAN the crystal would distort at 0 K, but that functional can invent such a mode in a magnetic metal. In our test it gave a stable ferromagnet (hcp Co) a mode of about 250i cm⁻¹ in two codes, where PBEsol has a real one at 266 cm⁻¹.", "The sums over the modes don't count as values, since they need every mode to be real. With every imaginary mode, which is 0.8% of all, taken as a real one of the same size, the sums over the zone give a mean frequency of 156 cm⁻¹, a zero-point energy of 29.0 meV per atom, and at 298 K an entropy of 40.4 and a heat capacity of 23.4 J/(K·mol of atoms). The lowest gap in the spectrum runs from 160 to 168 cm⁻¹.", "It's calculated as a metal, without LO–TO splitting, so if the real crystal has a gap, the top of each band of modes may be too low.", "The forces are those of its calculated ferromagnetic order at 0 K.", "The remaining notes are on the crystal's structure and ground state.", "The Mn ions lie on a symmetry axis and, by a rough count from the net moment, may have their d level partly filled, and no run started from a Jahn–Teller distortion that alternates from ion to ion. So r²SCAN could have missed a gap that needs such a distortion, or an order of the orbitals or charges.", "The ground state's bands, in r²SCAN, touch or overlap only slightly, and that functional can close a real gap."]}, "run_times": {"this_property": ["Our DFT code, r²SCAN single point, 104 runs (spin-polarised): from 18 s (8 atoms, 576 k-points) to 6.4 min (16 atoms, 576 k-points) on 16 vCPUs, summing to 4.1 h.", "phonopy, phonon spectrum and thermal properties from given force constants (8 atoms): 2 s on 4 vCPUs (AMD EPYC).", "phonopy, phonon density of states from given force constants (8 atoms): 2 s on 4 vCPUs (AMD EPYC).", "phonopy, phonon dispersion from given force constants (8 atoms): 2 s on 4 vCPUs (AMD EPYC).", "Together these used 66 vCPU-hours."]}}